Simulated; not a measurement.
{"material": "amorphous SiO₂/largely crystalline HfO₂ with an oxide layer of 75% Sn and 25% Na", "family": "dipole layers between amorphous silica and largely crystalline hafnia", "design": {"dopant": "Na", "codopant": "Sn", "share": 75}, "added_cations_1e14_per_cm2": {"Na": 1.81, "Sn": 5.44}, "method": "Learned potentials made this structure. NEP89 quenched the two films, and PET-MAD relaxed them, and then, with every mass set to 25 u, melted the middle of the stack at 5000 K, held it at 3200 K for 4.5 ps, cooled it to 1400 K in 9 ps and then to 100 K, and relaxed it. r²SCAN at 500 eV (PAW, Γ point, dipole correction) then relaxed it for up to 12 steps, towards 0.12 eV/Å. Atoms tagged 0 stayed where the potentials put them, and those tagged 2 moved as one body. The undoped stacks' and crystalline oxides' values were calculated beforehand in the DFT code, with the same PAW files. A threshold shift is the vacuum step of a blank, which is the same stack with a layer of HfO₂, less this stack's.", "check_against_measurements": "This method missed its check: for six elements, differences between mean shifts were 0.32 V off, where 0.25 was allowed and predicting no change gives 0.44. That supports a large change's direction, and not its size. The other quantities are unchecked. No measured shift was compared for Na. No measured shift was compared for Sn.", "limits": "There is no silicon channel, gate metal or fixed charge, and the layer was put at the interface by hand. The potentials have no explicit long-range electrostatics. PET-MAD's energies favour large dipoles more than r²SCAN's do, so it probably exaggerates differences between layers. The slab's free faces can set its gap. The melt's height is fixed by an assumed volume for each oxide, which the added thickness mostly repeats.", "note": "This is one small glass. Its step scatters from glass to glass by 0.6 to 1.2 V, depending on the layer, so only the mean of many is a prediction. A state's shares are as the DFT code divides it among the atoms, and another division would give other shares.", "zero_of_the_shifts": "The blank only adds HfO₂ to HfO₂, which should shift nothing, yet its vacuum step lies 0.26 ± 0.05 V from that of the stack with no layer, for an unknown cause. So the zero of these shifts is unsure by about that much, and those from the blank were mostly more negative than the measured ones.", "threshold_shift_of_all_cells_V": {"mean": -0.454, "standard_error": 0.077, "cells": 123, "mean_from_the_stack_with_no_layer": -0.196}, "r2SCAN": {"vacuum_step_hafnia_less_silica_eV": -1.083, "slab_gap_eV": 2.374, "highest_filled_state_shares": {"O": 0.96, "Si": 0.0, "Hf": 0.04, "Sn": 0.0, "Na": 0.0}, "lowest_empty_state_shares": {"O": 0.57, "Si": 0.04, "Hf": 0.02, "Sn": 0.37, "Na": 0.01}, "threshold_shift_V": 0.167, "largest_force_left_eV_per_angstrom": 0.093, "dopants": {"Na": {"effective_coordination_number": 5.25, "oxygen_bond_angstrom": 2.476, "share_of_its_oxygens_on_Si": 0.75, "share_of_its_oxygens_on_Hf": 0.58}, "Sn": {"effective_coordination_number": 4.64, "oxygen_bond_angstrom": 2.009, "share_of_its_oxygens_on_Si": 0.44, "share_of_its_oxygens_on_Hf": 0.56}}, "Si_O_Si_bridges": 41, "oxygens_on_one_Si": 14, "O_O_bonds": 0}, "structure_from_the_learned_potentials": {"cell_angstrom": [10.5, 10.5, 30.0], "elements": "O O O O O O O O O O Si O O Si O Si O Si Si Si O O Si O Si Si O O O O O O O O O Si Si Si Si O O O O Si Si Si Si O O O O O O Si O Si Si Si O Si Si O O O Si O O O O O O O O O Hf O O Hf O O O O Hf Hf O Hf Hf O O O O O O O Hf Hf Hf O O O Hf O O O O Hf O O O O O Hf Hf O O O O Hf O O O Hf Hf O O Hf Hf O O O Hf O Hf O O Hf Hf O Hf O Hf O O O O O Sn O O Na Sn Sn O Sn O O Sn Sn O O Na O O O O", "tags": "111111010110011001101100110001111110100000001100101011010100010101000000212212122222111121121111122112211112221212222211212122112222211111212211111111111111111111111", "positions_angstrom": [[3.467, 6.754, 13.501], [4.606, 9.228, 12.807], [9.361, 9.763, 11.182], [1.029, 0.611, 10.65], [9.792, 5.206, 11.327], [3.542, 7.745, 16.202], [4.453, 9.65, 7.17], [6.922, 1.112, 14.822], [8.537, 1.467, 6.721], [8.409, 7.304, 10.814], [3.354, 5.601, 12.398], [7.376, 3.233, 5.408], [0.946, 4.693, 7.41], [3.528, 2.563, 12.911], [5.847, 0.051, 10.957], [6.876, 3.673, 9.332], [5.668, 2.308, 6.933], [5.252, 1.062, 14.73], [1.47, 2.177, 10.757], [7.638, 4.477, 6.449], [7.454, 4.788, 10.347], [6.969, 2.129, 9.838], [7.037, 1.801, 6.193], [3.736, 7.984, 9.229], [0.382, 4.556, 12.259], [10.298, 10.256, 9.974], [4.227, 7.091, 6.822], [0.634, 2.072, 7.002], [2.06, 8.692, 7.303], [0.259, 9.753, 18.135], [3.905, 4.139, 12.972], [4.089, 5.942, 10.97], [4.702, 10.136, 15.253], [1.789, 5.302, 12.059], [7.541, 6.414, 14.439], [10.15, 5.696, 7.434], [8.709, 8.462, 11.929], [1.544, 3.213, 7.739], [5.978, 0.838, 9.58], [6.539, 0.26, 5.816], [0.088, 8.867, 9.136], [5.784, 6.479, 8.799], [7.687, 3.846, 7.947], [4.573, 2.698, 8.059], [5.862, 9.194, 11.842], [4.81, 7.022, 9.992], [0.469, 8.68, 7.554], [9.09, 5.178, 6.309], [5.773, 7.925, 10.873], [5.279, 3.87, 8.974], [1.561, 6.087, 18.415], [10.352, 9.984, 6.778], [2.934, 2.176, 11.463], [8.349, 0.531, 15.424], [9.738, 0.863, 8.908], [7.27, 5.638, 15.846], [5.798, 6.813, 7.191], [8.735, 5.806, 10.322], [4.536, 1.378, 9.015], [9.944, 0.983, 7.308], [3.575, 8.362, 7.64], [7.318, 9.026, 12.563], [6.461, 5.6, 6.362], [1.842, 9.481, 14.19], [6.073, 9.755, 7.033], [4.771, 1.579, 13.242], [9.519, 5.755, 8.927], [6.605, 8.215, 6.881], [3.15, 3.108, 7.398], [6.627, 10.364, 8.449], [1.504, 2.949, 9.327], [10.481, 7.232, 7.037], [4.81, 1.355, 22.774], [10.207, 7.275, 16.244], [1.308, 8.076, 24.164], [1.305, 9.33, 22.581], [0.16, 3.354, 18.192], [6.556, 5.492, 23.064], [8.286, 10.336, 18.794], [1.31, 6.604, 22.776], [6.556, 4.117, 24.534], [8.304, 9.332, 22.581], [10.057, 5.493, 23.064], [4.809, 2.824, 24.166], [6.534, 8.046, 20.445], [1.305, 6.431, 20.428], [10.163, 1.421, 18.242], [10.117, 5.273, 20.889], [8.307, 6.607, 22.774], [8.355, 7.749, 18.747], [3.296, 2.687, 17.793], [1.31, 4.079, 22.584], [8.869, 2.277, 19.639], [6.704, 0.005, 20.939], [3.485, 6.354, 17.542], [1.159, 9.659, 20.351], [5.255, 3.449, 17.066], [3.059, 1.677, 24.592], [3.057, 4.118, 24.542], [9.56, 0.701, 14.274], [8.391, 4.105, 20.429], [10.053, 1.678, 24.591], [3.059, 6.928, 24.592], [6.623, 5.413, 20.855], [6.566, 3.007, 20.5], [6.689, 6.52, 19.026], [5.102, 4.894, 18.594], [6.557, 9.368, 24.539], [8.308, 1.36, 22.765], [4.808, 6.607, 22.772], [3.08, 10.42, 20.934], [10.055, 0.242, 23.065], [4.798, 4.188, 20.531], [6.556, 6.926, 24.591], [10.057, 6.928, 24.59], [4.813, 9.331, 22.579], [4.804, 4.08, 22.583], [3.057, 0.242, 23.064], [4.739, 7.392, 18.795], [1.167, 1.504, 16.365], [1.306, 1.355, 22.781], [4.559, 8.857, 20.367], [4.809, 8.076, 24.164], [1.415, 0.989, 19.294], [3.058, 9.369, 24.533], [8.307, 2.826, 24.16], [3.384, 1.233, 19.181], [6.537, 4.206, 15.749], [8.307, 4.084, 22.578], [6.562, 1.675, 24.588], [8.306, 8.077, 24.165], [10.056, 4.12, 24.535], [6.56, 0.24, 23.063], [3.093, 5.42, 20.91], [9.921, 10.466, 20.976], [10.35, 5.105, 17.483], [8.382, 9.061, 20.456], [8.288, 5.104, 18.729], [1.307, 2.828, 24.168], [4.645, 10.165, 18.906], [3.058, 5.49, 23.068], [10.052, 9.369, 24.536], [10.422, 7.982, 20.422], [1.043, 4.612, 16.026], [3.876, 2.52, 20.477], [2.269, 2.297, 14.056], [1.024, 0.658, 14.595], [6.011, 1.898, 17.994], [8.158, 9.49, 15.911], [8.623, 3.252, 14.734], [7.059, 1.322, 19.522], [2.37, 3.168, 16.087], [10.238, 4.78, 13.738], [9.308, 8.724, 17.334], [8.88, 1.465, 16.634], [2.572, 8.064, 20.238], [9.537, 6.521, 14.473], [3.629, 8.568, 14.369], [8.847, 5.119, 16.088], [0.505, 2.975, 11.826], [5.542, 9.027, 17.035], [3.717, 4.761, 16.339], [4.522, 2.228, 15.613], [6.604, 6.615, 16.938], [9.714, 7.904, 13.078]]}, "structure_after_r2SCAN": {"cell_angstrom": [10.5, 10.5, 30.0], "elements": "O O O O O O O O O O Si O O Si O Si O Si Si Si O O Si O Si Si O O O O O O O O O Si Si Si Si O O O O Si Si Si Si O O O O O O Si O Si Si Si O Si Si O O O Si O O O O O O O O O Hf O O Hf O O O O Hf Hf O Hf Hf O O O O O O O Hf Hf Hf O O O Hf O O O O Hf O O O O O Hf Hf O O O O Hf O O O Hf Hf O O Hf Hf O O O Hf O Hf O O Hf Hf O Hf O Hf O O O O O Sn O O Na Sn Sn O Sn O O Sn Sn O O Na O O O O", "tags": "111111010110011001101100110001111110100000001100101011010100010101000000212212122222111121121111122112211112221212222211212122112222211111212211111111111111111111111", "positions_angstrom": [[3.47, 6.734, 13.543], [4.655, 9.157, 12.76], [9.374, 9.78, 11.17], [1.077, 0.598, 10.623], [9.838, 5.112, 11.303], [3.898, 7.743, 16.214], [4.453, 9.65, 7.17], [7.13, 1.143, 14.834], [8.537, 1.467, 6.721], [8.477, 7.266, 10.867], [3.426, 5.616, 12.396], [7.376, 3.233, 5.408], [0.946, 4.693, 7.41], [3.668, 2.559, 12.862], [5.88, 0.079, 10.974], [6.876, 3.673, 9.332], [5.668, 2.308, 6.933], [5.46, 1.088, 14.679], [1.548, 2.155, 10.748], [7.638, 4.477, 6.449], [7.469, 4.78, 10.351], [6.968, 2.13, 9.829], [7.037, 1.801, 6.193], [3.736, 7.984, 9.229], [0.501, 4.55, 12.206], [10.319, 10.263, 9.967], [4.227, 7.091, 6.822], [0.634, 2.072, 7.002], [2.06, 8.692, 7.303], [0.642, 9.778, 18.001], [4.0, 4.146, 12.925], [4.197, 6.007, 11.012], [4.921, 10.151, 15.179], [1.892, 5.302, 11.941], [7.799, 6.368, 14.4], [10.15, 5.696, 7.434], [8.77, 8.468, 11.934], [1.544, 3.213, 7.739], [5.978, 0.838, 9.58], [6.539, 0.26, 5.816], [0.088, 8.867, 9.136], [5.784, 6.479, 8.799], [7.687, 3.846, 7.947], [4.573, 2.698, 8.059], [5.931, 9.202, 11.819], [4.852, 7.069, 9.989], [0.469, 8.68, 7.554], [9.09, 5.178, 6.309], [5.868, 7.994, 10.779], [5.279, 3.87, 8.974], [1.949, 6.08, 18.372], [10.352, 9.984, 6.778], [3.029, 2.144, 11.434], [8.573, 0.588, 15.433], [9.738, 0.863, 8.908], [7.592, 5.628, 15.834], [5.798, 6.813, 7.191], [8.771, 5.774, 10.342], [4.536, 1.378, 9.015], [9.944, 0.983, 7.308], [3.575, 8.362, 7.64], [7.369, 9.015, 12.566], [6.461, 5.6, 6.362], [2.014, 9.486, 14.266], [6.073, 9.755, 7.033], [4.943, 1.606, 13.197], [9.519, 5.755, 8.927], [6.605, 8.215, 6.881], [3.15, 3.108, 7.398], [6.627, 10.364, 8.449], [1.504, 2.949, 9.327], [10.481, 7.232, 7.037], [5.299, 1.362, 22.724], [10.526, 7.36, 16.132], [1.796, 8.084, 24.114], [1.794, 9.338, 22.53], [0.557, 3.376, 18.157], [7.045, 5.499, 23.013], [8.703, 10.349, 18.749], [1.799, 6.612, 22.726], [7.045, 4.124, 24.483], [8.793, 9.34, 22.531], [10.546, 5.501, 23.013], [5.298, 2.832, 24.115], [7.01, 8.06, 20.408], [1.76, 6.432, 20.395], [10.586, 1.412, 18.2], [10.581, 5.284, 20.836], [8.796, 6.615, 22.723], [8.808, 7.753, 18.692], [3.598, 2.7, 17.768], [1.799, 4.086, 22.534], [9.284, 2.283, 19.583], [7.18, 0.023, 20.897], [3.878, 6.362, 17.571], [1.637, 9.674, 20.305], [5.55, 3.444, 17.052], [3.548, 1.684, 24.541], [3.546, 4.125, 24.492], [9.767, 0.773, 14.266], [8.849, 4.11, 20.388], [10.541, 1.686, 24.541], [3.548, 6.936, 24.541], [7.096, 5.415, 20.804], [7.02, 3.013, 20.457], [7.135, 6.539, 19.0], [5.496, 4.89, 18.553], [7.046, 9.376, 24.489], [8.797, 1.367, 22.715], [5.296, 6.614, 22.722], [3.565, 10.429, 20.874], [10.544, 0.25, 23.014], [5.248, 4.175, 20.492], [7.045, 6.933, 24.54], [10.546, 6.935, 24.539], [5.302, 9.339, 22.528], [5.293, 4.087, 22.532], [3.546, 0.25, 23.013], [5.18, 7.377, 18.802], [1.435, 1.546, 16.355], [1.795, 1.362, 22.73], [5.023, 8.847, 20.325], [5.298, 8.084, 24.113], [1.896, 0.948, 19.191], [3.546, 9.377, 24.482], [8.796, 2.834, 24.11], [3.882, 1.223, 19.127], [6.882, 4.183, 15.784], [8.796, 4.092, 22.528], [7.051, 1.683, 24.538], [8.795, 8.084, 24.114], [10.545, 4.127, 24.485], [7.048, 0.247, 23.013], [3.565, 5.442, 20.855], [10.398, 10.494, 20.902], [10.706, 5.12, 17.461], [8.862, 9.072, 20.414], [8.731, 5.114, 18.69], [1.796, 2.835, 24.118], [5.11, 10.11, 18.848], [3.547, 5.497, 23.018], [10.541, 9.377, 24.486], [10.879, 8.007, 20.374], [1.342, 4.618, 15.945], [4.294, 2.533, 20.433], [2.467, 2.284, 14.044], [1.223, 0.691, 14.6], [6.184, 1.884, 18.087], [8.402, 9.534, 15.899], [8.927, 3.288, 14.692], [7.475, 1.335, 19.465], [2.665, 3.195, 16.084], [10.455, 4.826, 13.706], [9.653, 8.781, 17.25], [9.146, 1.494, 16.648], [3.018, 8.068, 20.163], [9.788, 6.567, 14.432], [3.783, 8.552, 14.39], [9.182, 5.174, 16.072], [0.624, 2.952, 11.849], [5.921, 9.013, 16.917], [4.04, 4.783, 16.349], [4.762, 2.263, 15.575], [6.957, 6.632, 16.919], [9.837, 7.967, 13.05]]}, "run_times": ["melt and quench of 2 cells with the learned potential PET-MAD, 64 runs (165 atoms): 2,116 to 9,102 s each on 4 vCPUs (AMD EPYC, Intel Xeon).", "r²SCAN relaxation, 128 runs (165 atoms): 138 to 1,027 s each on 16 vCPUs (AMD EPYC, Intel Xeon).", "HSE06 single point, 4 runs (165 atoms): 750 to 912 s each on 16 vCPUs (Intel Xeon)."]}